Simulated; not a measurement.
{"formula": "Cu2HgSiSe4", "space_group": "Pmn2_1", "property": "point defect", "of": {"defect": "Cu vacancy"}, "method": {"name": "HSE06 supercell at one k-point, with the atoms held where r²SCAN left them after a search in PBEsol, and corrected for its size", "program": "VASP 6.6.1, with our DFT code for the band gap and the permittivities, and pydefect 0.10.1 for the correction", "known_error": "This sort of defect wasn't checked systematically, but donors' levels deeper than 0.1 eV were 0.3 eV from measured ones on average, and anion vacancies' 0.5 eV."}, "notes": ["A shallow level's depth isn't the hybrid's own, since the model takes its mass and permittivity from the study in r²SCAN.", "The remaining notes are on the crystal's structure and ground state.", "The ground state's two gaps alone don't show whether spin–orbit coupling has inverted the bands.", "r²SCAN puts Cu's and Ag's filled d levels too high, so such a compound's gap is typically 0.6 to 1.1 eV too narrow, and can close."], "caution": "Some of these results are doubtful; see the notes after them.", "structure": {"cell": {"a": 8.035, "b": 6.81, "c": 6.589}, "sites": [["Cu", "4b", 0.2517, 0.1738, 0], ["Hg", "2a", 0, 0.6493, 0.002], ["Si", "2a", 0, 0.3214, 0.4939], ["Se", "2a", 0, 0.2886, 0.8426], ["Se", "2a", 0, 0.6492, 0.4066], ["Se", "4b", 0.2268, 0.1574, 0.3642]], "relaxed_in": "r²SCAN", "starting_structure": "a calculated one from the Materials Project"}, "values": {"host_band_gap_eV": 1.05, "stable_charges": [0, -1], "transition_levels": [{"charges": "0/-1", "above_valence_band_eV": 0.04, "below_conduction_band_eV": 1.01, "kind": "shallow acceptor"}]}, "ground_state": {"method": "r²SCAN", "program": "our DFT code", "energy_above_hull_meV_per_atom": 0, "magnetic_order": "none"}, "notes_on_the_results": {"notes": ["Charges from +1 to −1 were calculated, in a supercell of 48 atoms whose images lie 9.5 Å apart. There, at one mean-value k-point, away from Γ, VASP relaxed six defect structures with PBEsol, and then, with r²SCAN, the best at each charge that the defect held. A relaxation stops, often at its first step in the second functional, once it is predicted to gain under 4 meV more in the first or 8 meV in the second, and that gain is counted. One that runs out of steps may have up to 50 meV left. The size correction (after Kumagai and Oba) uses a static permittivity of 11.8 to 17.4 by axis, from our DFT code's perturbation theory with r²SCAN. That functional gives this crystal a direct gap of only 0.30 eV, so the permittivity is a rough one, from a coarse k-mesh that avoids the points of high symmetry.", "VASP then ran HSE06 on two of the defect's structures and on the perfect cell, with the atoms held. Those are the states that were stable in r²SCAN or might become so, and the hybrid hasn't tested any other charge. The valence-band top is the perfect cell's highest level, moved by r²SCAN's step from its k-point to the true top, and the gap of 1.0 eV is HSE06's by our DFT code. These values leave out spin–orbit coupling, which narrows the ground state's gap by 0.02 eV.", "As the Fermi level rises through the gap, the defect's charge goes from 0 to −1. (0/−1) is shallow: no deeper state of its hole was found, and a hydrogen-like model with a calculated band mass of 0.55 free-electron masses binds it by roughly 0.037 eV. No positive state was found to be stable in the gap.", "Counting from the valence-band top, the study from r²SCAN's energies, in the same gap, has (0/−1) shallow, about 0.037 eV from the valence-band top by a hydrogen-like model.", "At a charge of −1, its 4 nearest Se (at first 2.40 to 2.43 Å away) move about 0.1 Å inwards.", "In HSE06 some of the charge is in a band at a charge of 0, so that state is left out.", "These further numbers aren't settled. A state at a charge of 0 isn't counted, since some of the charge is in a band. If it is counted, then by HSE06's own states, at 0 and −1, (0/−1) lies 0.00 eV above the valence-band top. The energy of so spread a hole depends on the cell. At its one k-point, the perfect crystal's highest filled level lies 0.21 eV below the valence-band top, and the hole gains up to 0.12 eV by exchange with itself."]}, "run_times": {"this_property": ["Our DFT code, HSE06 single point with band energies (16 atoms, 54 k-points, bands at 1 k-point): 3.5 min on 16 vCPUs (AMD EPYC).", "Our DFT code, r²SCAN single point with band energies (16 atoms, 54 k-points, bands at 4 k-points): 27 s on 4 vCPUs (AMD EPYC).", "Our DFT code, r²SCAN DFPT permittivity and Born charges with their ground state (16 atoms, 36 k-points): 6.0 min on 16 vCPUs (AMD EPYC).", "Our DFT code, r²SCAN DFPT Γ-point phonons with their ground state (16 atoms, 36 k-points): 62 min on 16 vCPUs (AMD EPYC).", "pydefect, finite-size charge corrections, 6 runs: 2 to 3 s each on 4 vCPUs (Intel Xeon), summing to 14 s.", "Its runs, timed or not, include those on the perfect crystal, and the semilocal search for the defect's structures."]}}